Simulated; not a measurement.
{"material": "amorphous SiO₂/largely crystalline HfO₂ with an oxide layer of Ge", "family": "dipole layers between amorphous silica and largely crystalline hafnia", "design": {"dopant": "Ge", "codopant": null, "share": 50}, "added_cations_1e14_per_cm2": {"Ge": 7.26}, "method": "Learned potentials made this structure. NEP89 quenched the two films, and PET-MAD relaxed them, and then, with every mass set to 25 u, melted the middle of the stack at 5000 K, held it at 3200 K for 4.5 ps, cooled it to 1400 K in 9 ps and then to 100 K, and relaxed it. r²SCAN at 500 eV (PAW, Γ point, dipole correction) then relaxed it for up to 12 steps, towards 0.12 eV/Å. Atoms tagged 0 stayed where the potentials put them, and those tagged 2 moved as one body. The undoped stacks' and crystalline oxides' values were calculated beforehand in the DFT code, with the same PAW files. A threshold shift is the vacuum step of a blank, which is the same stack with a layer of HfO₂, less this stack's.", "check_against_measurements": "This method missed its check: for six elements, differences between mean shifts were 0.32 V off, where 0.25 was allowed and predicting no change gives 0.44. That supports a large change's direction, and not its size. The other quantities are unchecked. No measured shift was compared for Ge.", "limits": "There is no silicon channel, gate metal or fixed charge, and the layer was put at the interface by hand. The potentials have no explicit long-range electrostatics. PET-MAD's energies favour large dipoles more than r²SCAN's do, so it probably exaggerates differences between layers. The slab's free faces can set its gap. The melt's height is fixed by an assumed volume for each oxide, which the added thickness mostly repeats.", "note": "This is one small glass. Its step scatters from glass to glass by 0.6 to 1.2 V, depending on the layer, so only the mean of many is a prediction. A state's shares are as the DFT code divides it among the atoms, and another division would give other shares.", "zero_of_the_shifts": "The blank only adds HfO₂ to HfO₂, which should shift nothing, yet its vacuum step lies 0.26 ± 0.05 V from that of the stack with no layer, for an unknown cause. So the zero of these shifts is unsure by about that much, and those from the blank were mostly more negative than the measured ones.", "threshold_shift_of_all_cells_V": {"mean": 0.011, "standard_error": 0.078, "cells": 122, "mean_from_the_stack_with_no_layer": 0.277}, "r2SCAN": {"vacuum_step_hafnia_less_silica_eV": -2.458, "slab_gap_eV": 3.684, "highest_filled_state_shares": {"O": 0.95, "Si": 0.03, "Hf": 0.02, "Ge": 0.01}, "lowest_empty_state_shares": {"O": 0.43, "Si": 0.0, "Hf": 0.51, "Ge": 0.06}, "threshold_shift_V": 0.563, "largest_force_left_eV_per_angstrom": 0.084, "dopants": {"Ge": {"effective_coordination_number": 4.16, "oxygen_bond_angstrom": 1.779, "share_of_its_oxygens_on_Si": 0.43, "share_of_its_oxygens_on_Hf": 0.53}}, "Si_O_Si_bridges": 39, "oxygens_on_one_Si": 18, "O_O_bonds": 0}, "structure_from_the_learned_potentials": {"cell_angstrom": [10.5, 10.5, 29.0], "elements": "O O O O Si Si O Si Si Si Si O O Si O O O O Si O O O Si O O O Si Si O Si Si Si Si O O O O Si O O O Si O Si O O O O Si O O O O O O Si Si O Si O O O O O Si O O O O Si O O Hf O O O O O O O O O O O O O O Hf O Hf O Hf O O Hf O O O O O Hf Hf O Hf O O O O O Hf O Hf Hf Hf O Hf O Hf O Hf O O O O O O Hf Hf Hf O Hf O O O Hf Hf Hf O O O O Hf Hf O O O Ge O O O O O O O Ge O Ge O Ge O Ge O Ge Ge O Ge O O", "tags": "111001101011111101001001001001000101011101111011100000110100111010100101112111121122211222112212121121212222222112221212121211122212112121121112111111111111111111111111", "positions_angstrom": [[1.493, 5.79, 10.953], [0.059, 5.897, 14.01], [4.637, 3.288, 14.242], [1.158, 9.436, 7.24], [10.282, 9.322, 8.047], [6.602, 6.889, 12.415], [0.19, 1.487, 11.631], [3.871, 9.848, 6.555], [0.504, 5.117, 15.352], [7.702, 5.45, 6.506], [3.713, 0.262, 9.456], [3.93, 6.893, 10.712], [1.556, 9.191, 11.519], [9.577, 7.057, 13.353], [5.125, 8.015, 15.751], [7.994, 5.143, 15.542], [6.388, 6.367, 6.307], [1.7, 3.221, 10.527], [8.786, 3.986, 8.899], [4.925, 8.612, 6.385], [10.265, 4.548, 9.253], [4.45, 1.598, 8.876], [5.206, 7.167, 7.068], [8.059, 1.523, 11.875], [5.641, 7.363, 8.633], [8.546, 9.056, 5.467], [2.132, 8.842, 13.003], [4.771, 2.083, 7.363], [7.656, 3.997, 5.772], [1.258, 4.608, 9.865], [1.164, 9.407, 5.629], [3.706, 4.853, 7.963], [9.131, 0.048, 5.87], [4.838, 4.958, 9.154], [3.899, 6.18, 7.027], [8.136, 3.617, 10.343], [9.299, 10.493, 7.499], [7.628, 3.08, 11.797], [5.476, 0.804, 12.949], [6.148, 8.45, 12.464], [9.624, 7.906, 7.586], [0.002, 8.885, 11.192], [2.526, 7.249, 12.947], [9.428, 0.806, 12.375], [4.661, 9.952, 10.505], [0.422, 7.996, 5.22], [2.343, 0.778, 10.135], [6.476, 6.329, 10.884], [5.23, 6.386, 9.856], [3.931, 3.467, 7.131], [6.352, 2.299, 7.231], [4.395, 0.877, 6.32], [0.125, 0.099, 5.163], [2.744, 9.601, 5.37], [9.383, 8.137, 14.536], [1.742, 1.79, 11.271], [9.46, 7.758, 5.95], [10.219, 7.464, 11.919], [7.792, 2.586, 6.577], [8.871, 6.288, 5.73], [8.324, 3.681, 13.173], [9.339, 9.788, 11.852], [8.157, 9.882, 15.751], [8.246, 1.367, 5.587], [4.15, 9.233, 16.219], [8.867, 2.793, 7.788], [2.614, 1.747, 12.619], [2.251, 5.004, 8.662], [7.91, 5.144, 8.112], [2.846, 6.208, 11.735], [3.472, 9.816, 8.142], [10.407, 9.158, 9.618], [3.885, 1.339, 14.099], [2.105, 5.052, 15.817], [1.44, 9.484, 23.834], [8.088, 6.595, 12.942], [1.623, 7.76, 18.634], [0.392, 2.11, 19.825], [2.976, 2.332, 15.763], [6.682, 5.986, 23.837], [8.288, 6.172, 20.249], [4.571, 0.094, 15.541], [1.754, 7.734, 22.018], [9.497, 9.489, 23.785], [9.494, 5.993, 23.792], [10.275, 3.654, 15.295], [7.62, 2.422, 15.891], [5.535, 0.736, 23.406], [4.284, 4.243, 21.824], [8.126, 5.99, 22.315], [0.358, 9.742, 19.376], [3.922, 7.758, 19.605], [4.284, 0.736, 21.819], [7.01, 4.238, 22.021], [8.541, 5.897, 17.24], [7.009, 0.738, 22.021], [2.991, 5.858, 20.056], [4.24, 5.996, 23.782], [5.488, 6.414, 19.885], [0.064, 5.95, 16.731], [5.538, 4.238, 23.409], [4.597, 0.351, 19.452], [7.008, 7.738, 22.024], [4.572, 4.341, 19.656], [1.758, 0.736, 22.017], [9.537, 0.738, 21.831], [9.496, 2.488, 23.786], [6.683, 9.488, 23.837], [1.755, 4.24, 22.012], [2.872, 9.486, 22.301], [4.241, 9.489, 23.774], [9.471, 0.588, 19.728], [1.734, 9.64, 17.685], [0.292, 0.736, 23.412], [9.536, 4.24, 21.832], [5.534, 7.737, 23.41], [3.374, 4.06, 17.918], [0.292, 4.237, 23.413], [3.552, 9.644, 13.183], [0.29, 7.735, 23.415], [3.118, 9.558, 20.222], [1.439, 5.983, 23.835], [8.383, 9.328, 20.201], [1.439, 2.49, 23.828], [2.63, 0.977, 18.309], [3.047, 2.808, 20.188], [7.059, 2.671, 18.558], [2.875, 5.988, 22.304], [8.124, 9.488, 22.313], [4.242, 2.488, 23.773], [9.922, 4.014, 19.761], [6.683, 2.487, 23.833], [2.592, 8.838, 16.072], [8.694, 1.187, 18.0], [8.127, 2.487, 22.312], [10.21, 7.795, 19.769], [2.874, 2.489, 22.299], [6.22, 0.958, 17.681], [8.336, 2.514, 20.2], [9.537, 7.735, 21.831], [0.321, 5.844, 19.582], [1.878, 5.728, 18.086], [7.082, 7.626, 19.523], [4.284, 7.736, 21.821], [0.976, 3.84, 18.308], [1.054, 9.414, 14.021], [8.54, 3.59, 14.899], [6.053, 4.317, 18.349], [3.461, 4.802, 12.278], [5.664, 9.122, 19.775], [6.704, 6.862, 17.549], [8.934, 7.668, 18.281], [5.485, 2.252, 19.764], [3.789, 6.695, 17.777], [1.937, 2.47, 18.894], [4.921, 5.069, 15.865], [5.173, 6.556, 16.69], [6.054, 3.465, 11.855], [3.58, 3.91, 15.994], [4.074, 9.415, 17.908], [5.021, 4.376, 12.933], [5.657, 5.951, 13.352], [7.648, 0.742, 16.582], [9.97, 9.761, 14.948], [8.692, 4.175, 18.215], [5.077, 9.805, 12.2], [0.232, 10.054, 16.527], [9.576, 0.754, 13.999]]}, "structure_after_r2SCAN": {"cell_angstrom": [10.5, 10.5, 29.0], "elements": "O O O O Si Si O Si Si Si Si O O Si O O O O Si O O O Si O O O Si Si O Si Si Si Si O O O O Si O O O Si O Si O O O O Si O O O O O O Si Si O Si O O O O O Si O O O O Si O O Hf O O O O O O O O O O O O O O Hf O Hf O Hf O O Hf O O O O O Hf Hf O Hf O O O O O Hf O Hf Hf Hf O Hf O Hf O Hf O O O O O O Hf Hf Hf O Hf O O O Hf Hf Hf O O O O Hf Hf O O O Ge O O O O O O O Ge O Ge O Ge O Ge O Ge Ge O Ge O O", "tags": "111001101011111101001001001001000101011101111011100000110100111010100101112111121122211222112212121121212222222112221212121211122212112121121112111111111111111111111111", "positions_angstrom": [[1.464, 5.8, 10.928], [0.021, 5.784, 13.839], [4.485, 3.217, 14.108], [1.158, 9.436, 7.24], [10.282, 9.322, 8.047], [6.569, 6.884, 12.423], [0.097, 1.459, 11.461], [3.871, 9.848, 6.555], [0.51, 5.021, 15.17], [7.702, 5.45, 6.506], [3.714, 0.264, 9.434], [3.914, 6.927, 10.708], [1.486, 9.127, 11.459], [9.578, 7.019, 13.278], [5.067, 7.848, 15.523], [8.015, 5.072, 15.44], [6.388, 6.367, 6.307], [1.682, 3.217, 10.492], [8.786, 3.986, 8.899], [4.925, 8.612, 6.385], [10.252, 4.554, 9.258], [4.45, 1.598, 8.876], [5.206, 7.167, 7.068], [7.987, 1.478, 11.822], [5.641, 7.363, 8.633], [8.546, 9.056, 5.467], [2.113, 8.854, 12.926], [4.771, 2.083, 7.363], [7.656, 3.997, 5.772], [1.246, 4.612, 9.846], [1.164, 9.407, 5.629], [3.706, 4.853, 7.963], [9.131, 0.048, 5.87], [4.823, 4.965, 9.17], [3.899, 6.18, 7.027], [8.107, 3.599, 10.315], [9.299, 10.493, 7.499], [7.574, 3.04, 11.735], [5.432, 0.816, 12.926], [6.13, 8.449, 12.466], [9.624, 7.906, 7.586], [-0.074, 8.849, 11.156], [2.459, 7.25, 12.931], [9.384, 0.805, 12.299], [4.697, 9.959, 10.457], [0.422, 7.996, 5.22], [2.325, 0.746, 10.097], [6.454, 6.328, 10.893], [5.215, 6.398, 9.853], [3.931, 3.467, 7.131], [6.352, 2.299, 7.231], [4.395, 0.877, 6.32], [0.125, 0.099, 5.163], [2.744, 9.601, 5.37], [9.641, 8.114, 14.456], [1.668, 1.765, 11.184], [9.46, 7.758, 5.95], [10.116, 7.402, 11.799], [7.792, 2.586, 6.577], [8.871, 6.288, 5.73], [8.296, 3.656, 13.082], [9.309, 9.747, 11.902], [8.175, 9.828, 15.511], [8.246, 1.367, 5.587], [4.064, 9.022, 16.028], [8.867, 2.793, 7.788], [2.479, 1.702, 12.562], [2.251, 5.004, 8.662], [7.91, 5.144, 8.112], [2.811, 6.231, 11.703], [3.472, 9.816, 8.142], [10.323, 9.209, 9.616], [3.738, 1.209, 14.002], [2.125, 4.954, 15.593], [1.452, 9.43, 23.594], [8.036, 6.646, 13.013], [1.637, 7.656, 18.458], [0.468, 1.993, 19.481], [2.898, 2.209, 15.659], [6.695, 5.931, 23.596], [8.311, 6.178, 19.996], [4.42, -0.074, 15.406], [1.767, 7.679, 21.777], [9.51, 9.434, 23.544], [9.506, 5.938, 23.551], [10.279, 3.56, 15.158], [7.58, 2.377, 15.789], [5.547, 0.682, 23.165], [4.297, 4.189, 21.584], [8.139, 5.935, 22.074], [0.389, 9.635, 19.202], [3.936, 7.687, 19.382], [4.297, 0.682, 21.578], [7.023, 4.184, 21.781], [8.582, 5.826, 17.125], [7.022, 0.683, 21.78], [3.0, 5.78, 19.849], [4.253, 5.942, 23.542], [5.513, 6.385, 19.672], [0.093, 5.876, 16.538], [5.551, 4.183, 23.168], [4.613, 0.302, 19.197], [7.021, 7.683, 21.783], [4.594, 4.288, 19.441], [1.77, 0.682, 21.776], [9.549, 0.683, 21.59], [9.509, 2.433, 23.545], [6.696, 9.433, 23.596], [1.768, 4.185, 21.771], [2.885, 9.431, 22.06], [4.254, 9.434, 23.533], [9.519, 0.513, 19.483], [1.755, 9.562, 17.548], [0.304, 0.681, 23.171], [9.548, 4.185, 21.591], [5.547, 7.682, 23.169], [3.378, 3.866, 17.725], [0.305, 4.182, 23.172], [3.551, 9.614, 13.031], [0.302, 7.68, 23.175], [3.123, 9.494, 19.987], [1.451, 5.928, 23.595], [8.391, 9.285, 19.976], [1.452, 2.435, 23.588], [2.739, 0.885, 18.105], [3.049, 2.761, 19.97], [7.073, 2.605, 18.321], [2.888, 5.933, 22.063], [8.137, 9.433, 22.072], [4.254, 2.434, 23.532], [9.997, 3.867, 19.52], [6.696, 2.433, 23.592], [2.508, 8.594, 15.95], [8.645, 1.069, 17.796], [8.139, 2.433, 22.071], [10.212, 7.693, 19.55], [2.886, 2.434, 22.058], [6.171, 0.871, 17.465], [8.376, 2.43, 19.968], [9.55, 7.68, 21.59], [0.302, 5.739, 19.332], [1.881, 5.666, 17.853], [7.086, 7.618, 19.28], [4.296, 7.681, 21.58], [1.0, 3.781, 18.041], [1.165, 9.636, 13.947], [8.54, 3.519, 14.793], [6.107, 4.286, 18.178], [3.426, 4.821, 12.23], [5.677, 9.091, 19.543], [6.726, 6.814, 17.331], [8.969, 7.651, 18.038], [5.504, 2.198, 19.535], [3.827, 6.515, 17.593], [2.072, 2.456, 18.548], [4.97, 4.892, 15.737], [5.209, 6.412, 16.49], [6.001, 3.434, 11.801], [3.571, 3.787, 15.751], [4.059, 9.23, 17.71], [4.974, 4.353, 12.859], [5.629, 5.904, 13.331], [7.602, 0.645, 16.377], [10.038, 9.809, 14.825], [8.738, 4.06, 18.02], [5.108, 9.817, 12.137], [0.264, 10.109, 16.421], [9.6, 0.831, 13.919]]}, "run_times": ["melt and quench of 2 cells with the learned potential PET-MAD, 64 runs (168 atoms): 2,081 to 5,471 s each on 4 vCPUs (AMD EPYC, Intel Xeon).", "r²SCAN relaxation, 127 runs (168 atoms): 105 to 749 s each on 16 vCPUs (AMD EPYC, Intel Xeon).", "HSE06 single point, 4 runs (168 atoms): 431 to 1,491 s each on 16 vCPUs (AMD EPYC, Intel Xeon)."]}